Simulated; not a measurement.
{"formula": "Ba3Sr2CaS6", "space_group": "C2/m", "property": "orbital make-up of the electronic states", "method": {"name": "r²SCAN+rVV10, with Löwdin's projections of the states", "program": "our DFT code", "known_error": "In our tests on 61 crystals, our DFT code and VASP agreed within 0.05 eV on a centre and 1 point on a share nine times in ten, but another choice of orbitals often changes a share by 10 to 60% of itself, and typically moves a centre by 0.1 eV, or by 0.3 for an early metal's d and 0.7 for a metal's p."}, "notes": ["Our DFT code projects the states on free atoms' orbitals, made orthogonal by Löwdin's method, and our own script averages over energy, so counts and shares are approximate.", "A shell's centre is the mean energy of the middle 80% of its filled states, over all its element's atoms, and its marks are the means around their 10% and 90% points. Its count includes its share of the bonds, so a formally empty shell has one too.", "Energies are from the valence-band top, and states are counted down to −17 eV. A shell may have gaps between its marks, so its centre is a mean and needn't be a level. Weight in a distant band can pull a mark far out, and the centre too.", "The shares of the highest filled and the lowest empty state are means over any states that are degenerate with them. Those within 0.3 eV can differ, since a flatter band nearby can outweigh that state.", "The rest of the states lies in shells that aren't named, such as most elements' outer s, or in no orbital, as between the atoms. Most metals' empty p shells aren't projected on, so their neighbours' counts and shares take in part of that weight.", "The empty d shells of Ba, Sr and Ca are projected on for the shares, and not for the counts.", "The d shells of Ba, Sr and Ca are wide enough to take in part of the neighbours' states, so their weight in the filled states can be too high.", "These states are calculated without spin–orbit coupling, which would split Ba 5p.", "The remaining notes are on the crystal's structure and ground state.", "The gap in r²SCAN+rVV10 is typically 20 to 30% too narrow, by our tests."], "structure": {"cell": {"a": 7.521, "b": 13.022, "c": 7.551, "beta": 109.41}, "sites": [["Ba", "2a", 0, 0, 0], ["Ba", "4g", 0, 0.3325, 0], ["Sr", "4h", 0, 0.1666, 0.5], ["Ca", "2d", 0, 0.5, 0.5], ["S", "4i", 0.2517, 0, 0.7317], ["S", "8j", 0.2397, 0.3373, 0.731]], "relaxed_in": "r²SCAN+rVV10", "starting_structure": "a calculated one from the Alexandria database"}, "values": {"filled_shells": {"Ba 5p": {"electrons_per_atom": 6.0, "centre_eV": -11.6, "lower_mark_eV": -12.3, "upper_mark_eV": -10.2}, "S 3p": {"electrons_per_atom": 5.5, "centre_eV": -0.98, "lower_mark_eV": -1.8, "upper_mark_eV": -0.4}}, "shares_within_0.3_eV_of_the_valence_band_top_percent": {"S 3p": 92, "Ba 5d": 3, "Sr 4d": 2, "Ca 3d": 1, "the rest": 3}, "shares_within_0.3_eV_of_the_conduction_band_bottom_percent": {"Ba 5d": 60, "Sr 4d": 25, "Ca 3d": 9, "S 3p": 3, "the rest": 3}, "shares_of_the_highest_filled_state_percent": {"S 3p": 97, "the rest": 3}, "shares_of_the_lowest_empty_state_percent": {"Ba 5d": 61, "Sr 4d": 26, "Ca 3d": 9, "S 3p": 1, "the rest": 2}}, "ground_state": {"method": "r²SCAN+rVV10", "program": "our DFT code", "energy_above_hull_meV_per_atom": 30, "magnetic_order": "none"}, "notes_on_the_results": {"notes": ["The highest energy at which Ba 5p holds most of the states is −11.36 eV, and the next band begins 0.30 eV above that."]}, "run_times": {"this_property": ["Our DFT code, r²SCAN+rVV10 single point with density of states, 2 runs (12 atoms, 4×4×4 k-mesh, 648-point k-mesh for the density of states): 24 to 37 s each on 16 vCPUs (AMD EPYC).", "Of these, the runs added for the analysis of the shells (methods run: r²SCAN+rVV10) used 6.4 vCPU-minutes.", "Of these, the runs added for the analysis of the band edges (methods run: r²SCAN+rVV10) used 9.9 vCPU-minutes.", "A calculation may also rest on runs that weren't added for it."]}}